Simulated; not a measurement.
{"formula": "Rb2NaPuOF5", "space_group": "I4mm", "property": "Bader charges", "method": {"name": "r²SCAN+U (U = 1 eV on Pu), with Bader's analysis of the density", "program": "our DFT code", "known_error": "In our tests on over 100 crystals, our DFT code's and VASP's mean charges of an element differed by 0.01 e in the median, and by about 0.3 e at most, in perchlorates, where our DFT code's match a calculation with all the electrons."}, "notes": ["A Bader charge is not an oxidation state: in a salt it's usually smaller, and in an alloy it also counts how the atoms share the space.", "Our own script averages the atoms' charges, and gives any maximum of the density on a bond between two like atoms of a non-metal or metalloid to those atoms.", "The values leave out spin–orbit coupling.", "The remaining notes are on the crystal's structure and ground state.", "An order of f orbitals can distort a crystal far more here than it really does.", "With spin–orbit coupling a gap in r²SCAN+U is usually too narrow, so it needn't be nearer the real one than the gap without.", "r²SCAN+U can choose the wrong magnetic order, or give one to a crystal that really has none."], "caution": "The crystal's structure or ground state is in some doubt; see the notes after the results.", "structure": {"cell": {"a": 6.357, "c": 8.833}, "sites": [["Rb", "4b", 0, 0.5, 0], ["Na", "2a", 0, 0, 0.24], ["Pu", "2a", 0, 0, 0.7582], ["O", "2a", 0, 0, 0.9773], ["F", "2a", 0, 0, 0.5048], ["F", "8c", 0.2509, 0.2509, 0.2465]], "relaxed_in": "r²SCAN+U (U = 1 eV on Pu)", "starting_structure": "a calculated one from the Open Quantum Materials Database"}, "values": {"mean_charges_e": {"Rb": 0.9, "Na": 0.9, "Pu": 2.5, "O": -1.17, "F": -0.81}, "mean_basin_volumes_Å3": {"Rb": 26.2, "Na": 7.8, "Pu": 16.5, "O": 18.3, "F": 16.7}}, "ground_state": {"method": "r²SCAN+U", "program": "our DFT code", "energy_above_hull_meV_per_atom": 69, "magnetic_order": "ferromagnetic", "kind_of_order_is_decided_in_this_method": false}, "notes_on_the_results": {"notes": ["The remaining notes are on the crystal's structure and ground state.", "The ground state's moments on plutonium are the spins alone, without the orbital moments that spin–orbit coupling brings. The real moments on plutonium, and their order, may be quite different, or they may vanish.", "The magnetic order is undecided, since the lowest states are too close to rank with confidence.", "An order of the f orbitals strains the crystal by up to 1.3% and shifts atoms by up to 0.07 Å, which is averaged out in the structure that is given."]}, "run_times": {"this_property": ["Our DFT code, r²SCAN+U single point with Bader charges (10 atoms, 6×6×6 k-mesh, spin-polarised): 58 s on 4 vCPUs (AMD EPYC)."]}}